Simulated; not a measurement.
{"formula": "Cs3InS3", "space_group": "C2/m", "property": "effective masses", "method": {"name": "r²SCAN+rVV10 without spin–orbit coupling or phonons, as the bare bands' conductivity masses, averaged over each edge's carriers at 300 K", "program": "The DFT code and BoltzTraP2 26.3.1", "known_error": "We have no test on bands as narrow as its holes', whose masses depend strongly on the functional, and whose real carriers often hop as small polarons, while in our tests the electrons' masses of 12 semiconductors were 8% off HSE06's."}, "notes": ["A carrier's mass is the harmonic mean over directions.", "The distance to the next band is the least at one k-point, among the states within 0.1 eV of the edge.", "The remaining notes are on the crystal's structure and ground state.", "The gap in r²SCAN+rVV10 is typically 20 to 30% too narrow, by our tests."], "caution": "Some of these results are doubtful; see the notes after them.", "structure": {"cell": {"a": 9.286, "b": 13.685, "c": 8.323, "beta": 103.55}, "sites": [["Cs", "4g", 0, 0.1741, 0], ["Cs", "4h", 0, 0.2572, 0.5], ["Cs", "4i", 0.3847, 0, 0.1492], ["In", "4i", 0.1688, 0, 0.6523], ["S", "4i", 0.1036, 0, 0.3396], ["S", "8j", 0.2063, 0.3538, 0.2201]], "relaxed_in": "r²SCAN+rVV10", "starting_structure": "a calculated one, made by putting other elements into a structure from the Materials Project or the Crystallography Open Database and relaxing it with the learned potential PET-OMat"}, "values": {"electron_mass_mₑ": 0.37, "electron_masses_by_direction_mₑ": {"at 14° from [101]": 0.32, "along b": 0.34, "at 7° from [10−1]": 0.48}, "electron_density_of_states_mass_mₑ": 0.36, "effective_density_of_conduction_states_at_300_K_per_cm3": 5.5e+18, "conduction_bottom_at": "Γ", "distance_to_the_next_conduction_band_eV": 0.9, "hole_mass_mₑ": 7.9, "hole_masses_by_direction_mₑ": {"at 12° from [101]": 4.9, "at 19° from [10−1]": 7.9, "along b": 21}, "hole_density_of_states_mass_mₑ": 7.4, "effective_density_of_valence_states_at_300_K_per_cm3": 5e+20, "valence_top_at": "Γ", "distance_to_the_next_valence_band_eV": 0.0}, "ground_state": {"method": "r²SCAN+rVV10", "program": "dft", "energy_above_hull_meV_per_atom": 0, "magnetic_order": "none"}, "notes_on_the_results": {"notes": ["A check of the slopes at some points suggests that the interpolation makes the holes about 8% too heavy.", "The remaining notes are on the crystal's structure and ground state.", "Learned potentials relaxed some other structures of this formula and put them higher, and DFT didn't calculate them, so one may still be lower."]}, "run_times": {"this_property": ["r²SCAN+rVV10 single point with band energies, 5 runs (14 atoms, 3×3×3 k-mesh): from 12 s (bands at 159 k-points) to 41 s (bands at 247 k-points) on 16 vCPUs, summing to 2.4 min.", "r²SCAN+rVV10 single point with band energies, 2 runs (14 atoms, 3×3×3 k-mesh): 15 s (bands at 1 k-point) and 17 s (bands at 5 k-points) on 4 vCPUs (Intel Xeon).", "BoltzTraP2, band interpolation and Boltzmann transport (14 atoms, 10 bands, 430 irreducible k-points): 17 s on 4 vCPUs (AMD EPYC).", "Together these used 41 vCPU-minutes."]}}